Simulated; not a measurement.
{"formula": "Ca5CdSe6", "space_group": "C2/m", "property": "Bader charges", "method": {"name": "r²SCAN+rVV10, with Bader's analysis of the density", "program": "our DFT code", "known_error": "In our tests on over 100 crystals, our DFT code's and VASP's mean charges of an element differed by 0.01 e in the median, and by about 0.3 e at most, in perchlorates, where our DFT code's match a calculation with all the electrons."}, "notes": ["A Bader charge is not an oxidation state: in a salt it's usually smaller, and in an alloy it also counts how the atoms share the space.", "Our own script averages the atoms' charges, and gives any maximum of the density on a bond between two like atoms of a non-metal or metalloid to those atoms.", "The remaining notes are on the crystal's structure and ground state.", "The gap in r²SCAN+rVV10 is typically 20 to 30% too narrow, by our tests."], "values": {"mean_charges_e": {"Ca": 1.5, "Cd": 0.94, "Se": -1.4}, "mean_basin_volumes_Å3": {"Ca": 13.7, "Cd": 18.4, "Se": 36.1}}, "structure": {"cell": {"a": 7.189, "b": 12.454, "c": 7.188, "beta": 109.45}, "sites": [["Ca", "2a", 0, 0, 0], ["Ca", "4g", 0, 0.3335, 0], ["Ca", "4h", 0, 0.1668, 0.5], ["Cd", "2d", 0, 0.5, 0.5], ["Se", "4i", 0.254, 0, 0.7461], ["Se", "8j", 0.2466, 0.3358, 0.7473]], "relaxed_in": "r²SCAN+rVV10", "starting_structure": "a calculated one from the Alexandria database"}, "ground_state": {"method": "r²SCAN+rVV10", "program": "our DFT code", "energy_above_hull_meV_per_atom": 27, "magnetic_order": "none"}, "run_times": {"this_property": ["Our DFT code, r²SCAN+rVV10 single point with Bader charges (12 atoms, 135 k-points): 10 s on 16 vCPUs (Intel Xeon)."]}}